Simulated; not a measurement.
{"formula": "MgIr5Zn6", "space_group": "Immm", "property": "orbital make-up of the electronic states", "method": {"name": "r²SCAN, with Löwdin's projections of the states", "program": "our DFT code", "known_error": "In our tests on 61 crystals, our DFT code and VASP agreed within 0.05 eV on a centre and 1 point on a share nine times in ten, but another choice of orbitals often changes a share by 10 to 60% of itself, and typically moves a centre by 0.1 eV, or by 0.3 for an early metal's d and 0.7 for a metal's p."}, "notes": ["Our DFT code projects the states on free atoms' orbitals, made orthogonal by Löwdin's method, and our own script averages over energy, so counts and shares are approximate.", "A shell's centre is the mean energy of the middle 80% of its filled states, over all its element's atoms, and its marks are the means around their 10% and 90% points. Its count includes its share of the bonds, so a formally empty shell has one too.", "In our tests against measurement (in arXiv:1505.05245 and arXiv:2007.11150), r²SCAN put the d states of Zn and Cd 1.6 to 3.2 eV too high.", "Energies are from the Fermi level, and states are counted down to −12 eV, or −17 for Zn 3d. A shell may have gaps between its marks, so its centre is a mean and needn't be a level. Weight in a distant band can pull a mark far out, and the centre too.", "Densities of states are of both spins, and are converged to about 5%, except beside narrow peaks and in dips. Those at the Fermi level are averaged over about 0.1 eV, so beside a steep edge they take in its tail.", "The rest of the states lies in shells that aren't named, such as most elements' outer s, or in no orbital, as between the atoms. Most metals' empty p shells aren't projected on, so their neighbours' counts and shares take in part of that weight.", "These states are calculated without spin–orbit coupling, which would split Ir 5d."], "structure": {"cell": {"a": 4.257, "b": 6.078, "c": 12.797}, "sites": [["Mg", "2a", 0, 0, 0], ["Ir", "2d", 0.5, 0, 0.5], ["Ir", "4i", 0, 0, 0.3355], ["Ir", "4j", 0.5, 0, 0.1568], ["Zn", "4h", 0, 0.2364, 0.5], ["Zn", "8l", 0, 0.2566, 0.1732]], "relaxed_in": "r²SCAN", "starting_structure": "a calculated one from the Alexandria database"}, "values": {"filled_shells": {"Ir 5d": {"electrons_per_atom": 8.5, "centre_eV": -2.36, "lower_mark_eV": -5.5, "upper_mark_eV": -0.7}, "Zn 3d": {"electrons_per_atom": 10.0, "centre_eV": -7.06, "lower_mark_eV": -7.5, "upper_mark_eV": -6.1}}, "states_at_the_fermi_level_per_eV_per_atom": 0.28, "mean_states_per_eV_per_atom_in_ranges_from_the_fermi_level": {"−1.5 to 0 eV": 0.93, "−0.3 to 0 eV": 0.34, "0 to 0.3 eV": 0.23, "0 to 1.5 eV": 0.27}, "shares_at_the_fermi_level_percent": {"Ir 5d": 63, "Zn 3d": 3, "the rest": 34}, "states_at_the_fermi_level_per_eV_per_atom_of_its_element": {"Ir 5d": 0.42, "Zn 3d": 0.018}}, "ground_state": {"method": "r²SCAN", "program": "our DFT code", "energy_above_hull_meV_per_atom": 49, "magnetic_order": "none"}, "notes_on_the_results": {"notes": ["Within 1.5 eV of the Fermi level the density of states, per eV and atom and averaged over about 0.1 eV, is highest (1.25) at −1.45 eV. Within 1.5 eV of the Fermi level it is lowest (0.18) at +0.40 eV."]}, "run_times": {"this_property": ["Our DFT code, r²SCAN single point with density of states (12 atoms, 9×9×9 k-mesh, 16×16×16 k-mesh for the density of states): 1.7 min on 16 vCPUs (Intel Xeon)."]}}